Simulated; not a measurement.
{"formula": "Ta8Rh", "space_group": "I4/mmm", "property": "Bader charges", "method": {"name": "r²SCAN, with Bader's analysis of the density", "program": "our DFT code", "known_error": "In our tests on over 100 crystals, our DFT code's and VASP's mean charges of an element differed by 0.01 e in the median, and by about 0.3 e at most, in perchlorates, where our DFT code's match a calculation with all the electrons."}, "notes": ["Sites are numbered by element in the order of the structure's list, and are given only where an element's atoms differ by 0.05 e or more.", "A Bader charge is not an oxidation state: in a salt it's usually smaller, and in an alloy it also counts how the atoms share the space.", "Our own script averages the atoms' charges, and gives any maximum of the density on a bond between two like atoms of a non-metal or metalloid to those atoms.", "Electrons between the atoms, as in an electride, count as an atom's unless the density has a maximum there.", "The values leave out spin–orbit coupling."], "structure": {"cell": {"a": 9.713, "c": 3.33}, "sites": [["Ta", "8h", 0.335, 0.335, 0], ["Ta", "8i", 0.3322, 0, 0], ["Rh", "2a", 0, 0, 0]], "relaxed_in": "r²SCAN", "starting_structure": "a calculated one from the Alexandria database"}, "values": {"mean_charges_e": {"Ta": 0.18, "Rh": -1.4}, "charges_of_unlike_sites_e": {"Ta1": 0.27, "Ta2": 0.08}, "mean_basin_volumes_Å3": {"Ta": 17.1, "Rh": 19.9}}, "ground_state": {"method": "r²SCAN", "program": "our DFT code", "energy_above_hull_meV_per_atom": 2, "magnetic_order": "none"}, "run_times": {"this_property": ["Our DFT code, r²SCAN single point with Bader charges (9 atoms, 648 k-points): 43 s on 4 vCPUs (AMD EPYC)."]}}